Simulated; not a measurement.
{"formula": "PtOF2", "space_group": "Pca2_1", "property": "piezoelectric response", "method": {"name": "r²SCAN+rVV10, from the Berry phases and stresses of strained cells, the Born charges and the vibrations at Γ, at 0 K, with the response to a field in r²SCAN", "program": "dft", "known_error": "In our tests of r²SCAN on three crystals like wurtzite, d₃₃ was 2 to 20% from the measured one, and a soft crystal's coefficients, or those whose electrons' and atoms' parts largely cancel, can be much further off."}, "notes": ["The coefficients are the independent ones of one domain, in Voigt's notation, with x along a and y in the plane of a and b. e is for a held strain, and d for a free crystal. Both change sign in the inverted crystal.", "The values leave out spin–orbit coupling.", "The remaining notes are on the crystal's structure and ground state.", "With spin–orbit coupling a gap in r²SCAN+rVV10 is usually too narrow, so it needn't be nearer the real one than the gap without."], "caution": "The crystal's structure or ground state is in some doubt; see the notes after the results.", "structure": {"cell": {"a": 4.895, "b": 7.478, "c": 4.938}, "sites": [["Pt", "4a", 0.007, 0.1625, 0], ["O", "4a", 0.1461, 0.0721, 0.3508], ["F", "4a", 0.1541, 0.3816, 0.1218], ["F", "4a", 0.1644, 0.7339, 0.1675]], "relaxed_in": "r²SCAN+rVV10", "starting_structure": "a calculated one from the Open Quantum Materials Database"}, "values": {"largest_longitudinal_e_C_per_m2": null, "largest_longitudinal_d_pC_per_N": null, "largest_shear_d_pC_per_N": null, "size_of_hydrostatic_d_pC_per_N": null, "largest_longitudinal_g_mV_m_per_N": null, "largest_thickness_coupling_k2_percent": null, "largest_shear_thickness_coupling_k2_percent": null, "largest_clamped_film_e31f_C_per_m2": null, "largest_harvesting_figure_GPa": null, "e_C_per_m2": null, "d_pC_per_N": null}, "ground_state": {"method": "r²SCAN+rVV10", "program": "dft", "energy_above_hull_meV_per_atom": 40, "magnetic_order": "none"}, "notes_on_the_results": {"notes": ["No reliable coefficients were found. With the atoms free, the lowest eigenvalue of the elastic constants, which counts a shear's constant twice, is −9.1 GPa. That rests on the vibration at 97 cm⁻¹, a small error in which would change it greatly, so the calculation can't tell whether the crystal is mechanically stable. The lowest eigenvalue belongs to the strain ε₄, with x along a and y in the plane of a and b. What the strained cells gave in r²SCAN+rVV10 follows. Those numbers are for a cell that is held in this shape, and don't count as results. Elastic constants, with the atoms free and no field: C₁₁ = 194, C₁₂ = 31.7, C₁₃ = 91.3, C₂₂ = 85.1, C₂₃ = 29.5, C₃₃ = 187, C₄₄ = −4.5, C₅₅ = 111 and C₆₆ = 8.1 GPa. Piezoelectric stress coefficients, with x along a and y in the plane of a and b: e₁₅ = 0.13, e₂₄ = 0.00, e₃₁ = 0.37, e₃₂ = 0.04 and e₃₃ = −0.23 C/m².", "The remaining notes are on the crystal's structure and ground state.", "In our tests on compounds of Rh, Ir, Pd, Pt or Au with oxygen or a halogen, so narrow a gap in r²SCAN+rVV10 was typically 45 to 65% narrower than HSE06's, which may itself be too wide."]}, "run_times": {"this_property": ["r²SCAN+rVV10 finite-difference Γ-point phonons with their ground state (16 atoms, 150 k-points): 4.1 min on 16 vCPUs (Intel Xeon).", "r²SCAN DFPT permittivity and Born charges with their ground state (16 atoms, 150 k-points, further k-points of its own for the field's response): 37 s on 16 vCPUs (Intel Xeon).", "r²SCAN+rVV10 single point with Berry-phase polarisation, 7 runs (16 atoms, 245 k-points): 8 to 25 s each on 16 vCPUs (Intel Xeon), summing to 1.9 min.", "Together these used 1.8 vCPU-hours."]}}